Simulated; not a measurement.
{"material": "CoSi on AlSb(001)", "family": "semiconductors under one contact", "design": {"semiconductor": "AlSb", "face": "(001)", "contact": "CoSi"}, "name": "CoSi on AlSb(001)", "semiconductor": "AlSb", "semiconductor_face": "(001)", "contact": "CoSi", "contact_structure": "FeSi type", "contact_space_group": "P2_13", "spin": "none, so any magnetic order is left out", "terminating_element": null, "segregated_element": null, "method": "Periodic cells of alternating semiconductor and contact, each with two interfaces and its own orientation of the contact, which takes the strain. The learned potential PET-MAD chose each cell's endings and arrangement. Our DFT code then relaxed all but the semiconductor's middle in r²SCAN (PAW, 480 eV). A barrier joins r²SCAN's Fermi level to the bulk's HSE06 band edges through the electrostatic potential in that middle, with spin–orbit coupling in the valence edge. It and the interface energy are means of the cell's two interfaces. The interface energy is against the bulk semiconductor and the strained contact, whose strain energy is the learned potential's, at the chemical potentials given, which are in the middle of any range that is left free, and against the pure element for any added atoms. That with no reservoir has each cell at the potentials that favour it least, of those that the two crystals allow. A relaxation has settled once its forces are under 0.12 eV/Å and the next step promises under 0.03 eV, or once they are under 0.35 eV/Å and two steps have gained under 0.03 eV.", "check_against_measurements": {"summary": "The calculated electron barriers were compared with 84 published values, for cleanly laid metals and a few silicides on 16 semiconductors, and their difference between two semiconductors under one contact was 0.42 eV off (root mean square), or 0.38 eV without two partly finished cases. Diamond, SiC, GaN and ZnO were then set aside, as their barriers had been 0.6 to 1.2 eV off in separate checks of changing the contact, and on the other eleven it was 0.30 eV off, against 0.58 eV for predicting none, with barriers that were 0.16 eV too low on average, and nearly 0.4 eV on ZnS, ZnTe and CdTe. The difference between two contacts on one III–V crystal was worse than predicting none, and so was that between two nitrides or other such compounds on Si or Ge. On Ge, counting a later comparison, six of the seven contacts that were calculated under 0.35 eV measure 0.49 to 0.60. The ordered alloys, InAs, GaSb, AlSb, AlP, BP, BAs, BeTe, CdSe, the polar faces of CdS, compound contacts on any of these but Si and Ge, hole barriers, interface energies and the effect of changing the face are unchecked.", "properties": {"electron barrier": {"bar": "missed, with an error in a change of 0.42 eV, against a bar of 0.40 and 1.50 for predicting no change, once two partly finished cases are counted", "least_change_taken_as_resolved": "0.45 eV"}}, "failed": {"a barrier's change between two contacts on one III–V crystal": "an error in a change of 0.22 eV, against a bar of 0.40 and 0.17 for predicting no change", "a barrier's change between two nitrides or other such compounds on Si or Ge": "an error in a change of 0.36 eV, against a bar of 0.40 and 0.26 for predicting no change"}}, "notes": ["with one cell, the barrier is that of the arrangement found, and another search could give a different one", "every interface is clean and at 0 K; the search lets the outer 3 to 4 Å of each crystal mix, which for a reactive metal can take up most or all of the contact, as that may be only 11 Å thick", "the search is short and can miss the lowest arrangement, and the barriers have no image lowering or band bending", "the k-mesh is shifted to leave out the zone's centre, so states at a band's very edge aren't sampled; a negative barrier means that the Fermi level lies in the band, and its size is rough", "VASP supplied the band edges' small steps from the k-mesh to the true extrema, and the spin–orbit shift"], "electron_barrier_eV": 0.82, "hole_barrier_eV": 0.75, "hse06_band_gap_eV": 1.57, "interface_energy_J_per_m2": 1.29, "interface_energy_with_no_reservoir_J_per_m2": 1.67, "values_are": "means over the cells", "cells_without_a_result": 0, "barrier_standard_error_eV": 0.14, "barrier_standard_error_is": "from the 0.14 eV by which such a contact's cells usually scatter", "chemical_potentials_against_the_elements_eV": {"Al": -0.27, "Sb": -0.27, "Co": -0.49, "Si": -0.49}, "cells": [{"contact_face": "(100)", "contact_strains_percent": [-0.3, -0.3], "area_angstrom2": 38.2, "formula": "Al19Co27Sb16Si25", "electron_barrier_eV": 0.82, "hole_barrier_eV": 0.75, "interface_energy_J_per_m2": 1.29, "k_mesh": [4, 4, 1], "largest_force_eV_per_angstrom": 0.11, "relaxation_settled": true, "thickest_mixed_layer_angstrom": 1.4, "contact_atoms": 52, "contact_atoms_over_3.6_angstrom_from_the_semiconductors": 32, "structure_from_the_learned_potential": {"lattice_angstrom": [[4.37, 4.37, 0.0], [-4.37, 4.37, 0.0], [-1.508, -2.001, 39.921]], "species": ["Co", "Co", "Si", "Si", "Co", "Co", "Si", "Si", "Co", "Co", "Si", "Si", "Al", "Al", "Sb", "Sb", "Al", "Al", "Sb", "Sb", "Al", "Al", "Sb", "Sb", "Al", "Al", "Sb", "Sb", "Al", "Al", "Sb", "Sb", "Al", "Al", "Sb", "Sb", "Al", "Al", "Sb", "Sb", "Al", "Al", "Sb", "Sb", "Al", "Al", "Co", "Al", "Co", "Co", "Si", "Si", "Si", "Co", "Co", "Si", "Co", "Co", "Si", "Si", "Si", "Co", "Co", "Co", "Co", "Si", "Si", "Si", "Si", "Co", "Co", "Co", "Co", "Si", "Si", "Si", "Si", "Co", "Co", "Co", "Co", "Si", "Si", "Si", "Si", "Co", "Co"], "cartesian_positions_angstrom": [[0.777, 7.7, -14.911], [0.777, 3.329, -14.91], [2.908, 4.206, -14.823], [-1.462, 4.206, -14.822], [-1.41, 2.047, -13.992], [-1.41, 6.418, -13.988], [0.721, 1.21, -13.974], [0.721, 5.581, -13.97], [1.993, 4.219, -12.703], [-2.38, 4.216, -12.702], [-0.133, 7.812, -12.698], [-0.13, 3.437, -12.694], [-2.249, 6.413, -11.715], [2.146, 6.412, -11.713], [-2.171, 4.307, -10.035], [2.2, 4.305, -10.034], [0.017, 4.385, -8.508], [-4.353, 4.383, -8.507], [0.0, 2.195, -6.966], [0.0, 6.564, -6.964], [-2.185, 2.185, -5.408], [2.185, 2.185, -5.408], [-2.185, 4.37, -3.863], [2.185, 4.37, -3.863], [0.0, 0.0, -2.318], [0.0, 4.37, -2.318], [0.0, 2.185, -0.772], [0.0, 6.555, -0.772], [2.185, 6.555, 0.772], [2.185, 2.185, 0.772], [-2.185, 4.37, 2.318], [2.185, 4.37, 2.318], [0.0, 0.0, 3.863], [0.0, 4.37, 3.863], [0.0, 2.185, 5.408], [0.0, 6.555, 5.408], [-2.182, 2.215, 6.941], [2.178, 2.155, 6.939], [2.338, 4.368, 8.444], [-2.231, 4.371, 8.548], [0.117, 4.388, 9.825], [-0.0, 8.673, 10.228], [-0.324, 2.338, 11.525], [-0.351, 6.279, 11.708], [1.845, 3.604, 12.636], [-2.428, 3.554, 12.644], [4.031, 4.408, 12.658], [-1.68, 5.703, 14.045], [0.454, 2.256, 14.07], [0.586, 6.585, 14.078], [2.695, 5.708, 14.104], [-3.812, 4.4, 14.836], [0.502, 4.394, 14.881], [2.686, 3.551, 14.984], [-1.697, 3.49, 15.029], [1.389, 2.189, 16.26], [-0.743, 1.314, 16.269], [-0.744, 5.691, 16.304], [1.375, 6.549, 16.307], [-0.789, 7.923, 17.114], [-0.789, 3.554, 17.131], [-2.928, 4.435, 17.186], [1.446, 4.425, 17.19], [0.525, 6.617, 18.458], [0.527, 2.242, 18.445], [-1.612, 5.743, 18.5], [2.762, 5.741, 18.498], [0.576, 4.374, 19.318], [-3.793, 4.378, 19.316], [2.709, 3.502, 19.382], [-1.66, 3.5, 19.383], [-0.74, 5.685, 20.639], [-0.738, 1.315, 20.639], [1.393, 2.19, 20.691], [1.394, 6.559, 20.692], [-0.789, 7.925, 21.516], [-0.79, 3.555, 21.517], [-2.924, 4.428, 21.568], [1.446, 4.427, 21.568], [0.525, 6.614, 22.83], [0.524, 2.244, 22.83], [-1.61, 5.744, 22.888], [2.76, 5.743, 22.888], [0.575, 4.371, 23.707], [-3.795, 4.371, 23.708], [2.714, 3.506, 23.758], [-1.656, 3.506, 23.76]]}, "structure_relaxed_in_r2scan": {"lattice_angstrom": [[4.37, 4.37, 0.0], [-4.37, 4.37, 0.0], [-1.626, -1.916, 39.718]], "species": ["Co", "Co", "Si", "Si", "Co", "Co", "Si", "Si", "Co", "Co", "Si", "Si", "Al", "Al", "Sb", "Sb", "Al", "Al", "Sb", "Sb", "Al", "Al", "Sb", "Sb", "Al", "Al", "Sb", "Sb", "Al", "Al", "Sb", "Sb", "Al", "Al", "Sb", "Sb", "Al", "Al", "Sb", "Sb", "Al", "Al", "Sb", "Sb", "Al", "Al", "Co", "Al", "Co", "Co", "Si", "Si", "Si", "Co", "Co", "Si", "Co", "Co", "Si", "Si", "Si", "Co", "Co", "Co", "Co", "Si", "Si", "Si", "Si", "Co", "Co", "Co", "Co", "Si", "Si", "Si", "Si", "Co", "Co", "Co", "Co", "Si", "Si", "Si", "Si", "Co", "Co"], "cartesian_positions_angstrom": [[0.69, 7.625, -14.759], [0.701, 3.246, -14.747], [2.826, 4.124, -14.7], [-1.537, 4.123, -14.686], [-1.529, 1.961, -13.887], [-1.532, 6.325, -13.832], [0.593, 1.122, -13.867], [0.599, 5.498, -13.843], [1.875, 4.146, -12.582], [-2.518, 4.127, -12.571], [-0.28, 7.718, -12.579], [-0.256, 3.286, -12.527], [-2.622, 6.381, -11.6], [1.951, 6.368, -11.614], [-2.117, 4.418, -9.964], [2.249, 4.392, -9.953], [0.068, 4.375, -8.479], [-4.298, 4.373, -8.48], [0.002, 2.184, -6.938], [0.002, 6.554, -6.936], [-2.185, 2.185, -5.408], [2.185, 2.185, -5.408], [-2.185, 4.37, -3.863], [2.185, 4.37, -3.863], [0.0, 0.0, -2.318], [0.0, 4.37, -2.318], [0.0, 2.185, -0.772], [0.0, 6.555, -0.772], [2.185, 6.555, 0.772], [2.185, 2.185, 0.772], [-2.185, 4.37, 2.318], [2.185, 4.37, 2.318], [0.0, 0.0, 3.863], [0.0, 4.37, 3.863], [0.0, 2.185, 5.408], [0.0, 6.555, 5.408], [-2.171, 2.2, 6.948], [2.189, 2.162, 6.946], [2.409, 4.361, 8.442], [-2.107, 4.368, 8.531], [0.226, 4.384, 9.908], [0.111, 8.666, 10.206], [-0.598, 2.267, 11.43], [-0.682, 6.319, 11.604], [1.54, 3.714, 12.544], [-2.674, 3.531, 12.558], [3.796, 4.386, 12.593], [-1.934, 5.73, 13.968], [0.192, 2.285, 13.955], [0.341, 6.571, 13.961], [2.449, 5.716, 14.04], [-4.042, 4.391, 14.755], [0.277, 4.401, 14.82], [2.459, 3.57, 14.9], [-1.932, 3.498, 14.937], [1.168, 2.216, 16.186], [-0.96, 1.354, 16.164], [-0.984, 5.717, 16.208], [1.14, 6.562, 16.22], [-1.008, 7.943, 17.034], [-1.007, 3.575, 17.052], [-3.16, 4.452, 17.076], [1.222, 4.441, 17.092], [0.322, 6.622, 18.386], [0.32, 2.238, 18.372], [-1.823, 5.753, 18.423], [2.548, 5.754, 18.423], [0.367, 4.387, 19.24], [-4.006, 4.39, 19.237], [2.505, 3.529, 19.289], [-1.862, 3.53, 19.29], [-0.954, 5.71, 20.575], [-0.952, 1.341, 20.578], [1.187, 2.201, 20.615], [1.188, 6.571, 20.617], [-0.994, 7.936, 21.436], [-0.995, 3.565, 21.438], [-3.135, 4.429, 21.493], [1.234, 4.427, 21.493], [0.329, 6.614, 22.774], [0.325, 2.24, 22.775], [-1.815, 5.758, 22.814], [2.556, 5.756, 22.817], [0.365, 4.379, 23.627], [-4.001, 4.378, 23.634], [2.517, 3.529, 23.675], [-1.857, 3.526, 23.687]]}}], "notes_on_the_results": {"notes": ["the search could add or remove atoms at the chemical potentials given, as if from a reservoir, and the interface energy includes what that gained; had the two crystals been their only source, with pure elements left over, the same cells would give 1.67 J/m², or less if those elements reacted in turn"]}, "run_times": ["structure search with the learned potential PET-MAD (87 atoms): 744 s on 16 vCPUs (AMD EPYC).", "r²SCAN relaxation in our DFT code (87 atoms): 94 s on 16 vCPUs (AMD EPYC).", "r²SCAN single point in our DFT code (87 atoms): 300 s on 16 vCPUs (AMD EPYC)."]}